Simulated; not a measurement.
{"formula": "Hf2ON2", "space_group": "P1", "property": "spin–orbit splittings at the band edges", "method": {"name": "r²SCAN with spin–orbit coupling", "program": "dft", "known_error": "In our tests on 11 semiconductors with no atom heavier than tellurium, r²SCAN's split-off energies were typically 5% under the measured ones (in Carrier and Wei, arXiv:cond-mat/0403409), while its gaps are usually too narrow, and its spin splittings have had only one test against measurement (Sakano et al., arXiv:1205.3005)."}, "notes": ["The bands, and so the gap, were made self-consistent with spin–orbit coupling, with no atom moved.", "Coordinates of k are in the reciprocal axes of the conventional cell.", "The remaining notes are on the crystal's structure and ground state.", "The gap in r²SCAN is typically 20 to 30% too narrow, by our tests."], "values": {"r²SCAN_gap_without_the_coupling_eV": 2.44, "r²SCAN_gap_with_the_coupling_eV": 2.42, "valence_top_at": "near k = (0.37, −0.42, 0.37)", "conduction_bottom_at": "Γ", "valence_spin_splitting_meV": 26, "conduction_spin_splitting_meV": 0, "conduction_spin_splitting_coefficient_α_eV_Å": 0.08}, "structure": {"cell": {"a": 8.683, "b": 8.705, "c": 8.712, "alpha": 109.57, "beta": 109.33, "gamma": 109.35}, "sites": [["Hf", "1a", 0, 0, 0], ["Hf", "1a", 0.0003, 0.4916, 0.4921], ["Hf", "1a", 0.0369, 0.7438, 0.2164], ["Hf", "1a", 0.2193, 0.9604, 0.6694], ["Hf", "1a", 0.2466, 0.1957, 0.4626], ["Hf", "1a", 0.2621, 0.709, 0.9718], ["Hf", "1a", 0.2957, 0.469, 0.247], ["Hf", "1a", 0.4788, 0.6843, 0.717], ["Hf", "1a", 0.5048, 0.4331, 0.934], ["Hf", "1a", 0.5065, 0.9269, 0.4266], ["Hf", "1a", 0.5469, 0.2432, 0.2115], ["Hf", "1a", 0.7193, 0.9617, 0.1769], ["Hf", "1a", 0.7478, 0.7153, 0.4523], ["Hf", "1a", 0.7673, 0.216, 0.962], ["Hf", "1a", 0.79, 0.4543, 0.7489], ["Hf", "1a", 0.9704, 0.184, 0.7107], ["O", "1a", 0.0179, 0.7496, 0.9455], ["O", "1a", 0.2104, 0.4401, 0.4549], ["O", "1a", 0.2755, 0.7613, 0.7341], ["O", "1a", 0.2937, 0.2071, 0.2332], ["O", "1a", 0.4782, 0.1553, 0.9281], ["O", "1a", 0.5274, 0.4521, 0.6781], ["O", "1a", 0.7383, 0.4704, 0.4967], ["O", "1a", 0.9931, 0.9317, 0.7363], ["N", "1a", 0.026, 0.4436, 0.721], ["N", "1a", 0.0301, 0.253, 0.9959], ["N", "1a", 0.2245, 0.2214, 0.703], ["N", "1a", 0.2389, 0.6622, 0.1839], ["N", "1a", 0.3023, 0.9864, 0.4774], ["N", "1a", 0.4758, 0.9847, 0.1961], ["N", "1a", 0.4913, 0.6747, 0.9689], ["N", "1a", 0.5161, 0.479, 0.1885], ["N", "1a", 0.5269, 0.72, 0.5061], ["N", "1a", 0.7078, 0.1802, 0.6895], ["N", "1a", 0.7224, 0.9386, 0.9143], ["N", "1a", 0.7707, 0.95, 0.4288], ["N", "1a", 0.7838, 0.4858, 0.0023], ["N", "1a", 0.8016, 0.2511, 0.2367], ["N", "1a", 0.9848, 0.6998, 0.4229], ["N", "1a", 0.9875, 0.9756, 0.2339]], "relaxed_in": "r²SCAN", "starting_structure": "a calculated one from the Materials Project"}, "ground_state": {"method": "r²SCAN", "program": "dft", "energy_above_hull_meV_per_atom": 1, "magnetic_order": "none"}, "notes_on_the_results": {"notes": ["Without the coupling, neither edge is a threefold level that lies clear of the other bands, so no split-off energy is given.", "Spins at the valence edge: the band's two branches lie 26 meV apart. The edge lies 0.160 Å⁻¹ from the zone-boundary point k = (0.5, −0.5, 0.5), where time reversal makes them meet, and 14 meV higher than the band there. The mean of the two branches is higher at the edge too, and without the coupling the edge already lies 0.09 Å⁻¹ from that point. So it has been moved by something besides the splitting, and no linear coefficient describes it. Close to that point the band's branches part by 2αk, with α of 0.13 eV Å along [1 −1 3], 0.07 roughly along [3 2 1], and next to nothing at right angles to both, which doesn't count as the edge's.", "Spins at the conduction edge: the band's two branches lie within 1 meV of each other. Near Γ they part by 2αk, with a linear coefficient α of 0.08 eV Å roughly along [1 3 3] and under 0.05 across it. The spins mix Rashba's pattern with a radial one. Their component along any one axis makes up at most 81% of their squared length, with each direction of k weighted by its splitting squared. Rashba's pattern makes up 26% of the spins' squared length, with the same weights."]}, "run_times": {"this_property": ["r²SCAN+SOC single point with band energies (40 atoms, 3×3×3 k-mesh, with a search for the band edges over many further k-points): 6.8 min on 16 vCPUs (AMD EPYC)."]}}